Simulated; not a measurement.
{"formula": "Cs2Fe2P3O8F7", "space_group": "Aea2", "property": "infrared spectrum", "method": {"name": "r²SCAN+U (U = 2.5 eV on Fe), from the harmonic vibrations at Γ and the Born charges, with those charges from Berry phases, and with the electronic permittivity in HSE06", "program": "dft", "known_error": "In our tests of r²SCAN on 200 measured infrared and Raman lines of 41 crystals, half of the frequencies were within 1.6% and nine in ten within 7%, soft ones worst, but no intensity was compared with a measurement; none of those tests was on a magnet."}, "notes": ["In our tests HSE06's electronic permittivity was 5% below the measured one in MnO, and 7 to 25% below PBEsol+U's in four oxides.", "By symmetry, the optical modes are 32A2, seen in Raman spectra alone; and 31A1 + 33B1 + 33B2, seen in both Raman and infrared spectra.", "Only a few kinds of bond are examined in naming a mode's motion, so it may also stretch others.", "The lines are at their harmonic, transverse frequencies, and a negative one is imaginary. Stability away from Γ wasn't calculated. Intensities are areas, averaged over directions and for a mole of the formula as it's written. A relative one has the largest as 100, and is null where symmetry forbids the line. Brackets give the direction of the field that is absorbed. Only the main shares of the kinetic energy are given.", "The remaining notes are on the crystal's structure and ground state.", "In our tests on oxides, the gap in r²SCAN with a U missed measured ones by 0.5 eV on average, and was about as often too wide as too narrow.", "r²SCAN+U can choose the wrong magnetic order, or give one to a crystal that really has none."], "caution": "Some of these results are doubtful; see the notes after them.", "values": {"infrared_active_lines": 97, "strongest_line_cm-1": 1136, "its_intensity_km_per_mol": 2325, "total_intensity_km_per_mol": 12557, "highest_polar_longitudinal_frequency_cm-1": 1314, "lines": [{"frequency_cm-1": -25, "symmetry": "B1 (∥ a)", "relative_intensity": 0, "raman_active": true, "kinetic_energy": "F 64%, O 17%"}, {"frequency_cm-1": -23, "symmetry": "B2 (∥ b)", "relative_intensity": 0, "raman_active": true, "kinetic_energy": "F 53%, O 30%"}, {"frequency_cm-1": -7, "symmetry": "B2 (∥ b)", "relative_intensity": 0, "raman_active": true, "kinetic_energy": "F 43%, Cs 41%"}, {"frequency_cm-1": 24, "symmetry": "A2", "relative_intensity": null, "raman_active": true, "kinetic_energy": "O 40%, Cs 36%, F 15%"}, {"frequency_cm-1": 32, "symmetry": "B1 (∥ a)", "relative_intensity": 0, "raman_active": true, "kinetic_energy": "Cs 58%, F 21%"}, {"frequency_cm-1": 36, "symmetry": "A2", "relative_intensity": null, "raman_active": true, "kinetic_energy": "Cs 33%, O 26%, F 23%"}, {"frequency_cm-1": 42, "symmetry": "A1 (∥ c)", "relative_intensity": 0, "raman_active": true, "kinetic_energy": "Cs 98%"}, {"frequency_cm-1": 43, "symmetry": "B2 (∥ b)", "relative_intensity": 0, "raman_active": true, "kinetic_energy": "Cs 66%, F 23%"}, {"frequency_cm-1": 45, "symmetry": "B1 (∥ a)", "relative_intensity": 0, "raman_active": true, "kinetic_energy": "Cs 78%"}, {"frequency_cm-1": 48, "symmetry": "A1 (∥ c)", "relative_intensity": 0, "raman_active": true, "kinetic_energy": "Cs 86%"}, {"frequency_cm-1": 48, "symmetry": "B2 (∥ b)", "relative_intensity": 1, "raman_active": true, "kinetic_energy": "Cs 74%"}, {"frequency_cm-1": 50, "symmetry": "A2", "relative_intensity": null, "raman_active": true, "kinetic_energy": "Cs 77%"}, {"frequency_cm-1": 52, "symmetry": "B1 (∥ a)", "relative_intensity": 0, "raman_active": true, "kinetic_energy": "Cs 48%, F 28%"}, {"frequency_cm-1": 57, "symmetry": "A2", "relative_intensity": null, "raman_active": true, "kinetic_energy": "Cs 60%, F 16%"}, {"frequency_cm-1": 69, "symmetry": "A2", "relative_intensity": null, "raman_active": true, "kinetic_energy": "Cs 66%, F 16%"}, {"frequency_cm-1": 72, "symmetry": "B2 (∥ b)", "relative_intensity": 0, "raman_active": true, "kinetic_energy": "Cs 70%, F 16%"}, {"frequency_cm-1": 73, "symmetry": "A1 (∥ c)", "relative_intensity": 2, "raman_active": true, "kinetic_energy": "Cs 61%, O 17%"}, {"frequency_cm-1": 75, "symmetry": "B1 (∥ a)", "relative_intensity": 0, "raman_active": true, "kinetic_energy": "Cs 40%, F 34%"}, {"frequency_cm-1": 82, "symmetry": "B1 (∥ a)", "relative_intensity": 0, "raman_active": true, "kinetic_energy": "F 33%, Cs 23%, O 19%"}, {"frequency_cm-1": 83, "symmetry": "A1 (∥ c)", "relative_intensity": 0, "raman_active": true, "kinetic_energy": "F 48%, O 27%"}, {"frequency_cm-1": 89, "symmetry": "A2", "relative_intensity": null, "raman_active": true, "kinetic_energy": "F 39%, O 34%"}, {"frequency_cm-1": 95, "symmetry": "A1 (∥ c)", "relative_intensity": 0, "raman_active": true, "kinetic_energy": "F 54%, O 29%"}, {"frequency_cm-1": 98, "symmetry": "B2 (∥ b)", "relative_intensity": 0, "raman_active": true, "kinetic_energy": "F 49%, O 22%"}, {"frequency_cm-1": 99, "symmetry": "A2", "relative_intensity": null, "raman_active": true, "kinetic_energy": "O 56%, F 19%"}, {"frequency_cm-1": 104, "symmetry": "A1 (∥ c)", "relative_intensity": 0, "raman_active": true, "kinetic_energy": "O 57%, F 28%", "motion": "turns PO₃F groups"}, {"frequency_cm-1": 106, "symmetry": "B1 (∥ a)", "relative_intensity": 0, "raman_active": true, "kinetic_energy": "O 55%, P 23%, F 20%"}, {"frequency_cm-1": 107, "symmetry": "B2 (∥ b)", "relative_intensity": 0, "raman_active": true, "kinetic_energy": "F 52%, O 32%"}, {"frequency_cm-1": 113, "symmetry": "B1 (∥ a)", "relative_intensity": 0, "raman_active": true, "kinetic_energy": "F 43%, O 39%"}, {"frequency_cm-1": 119, "symmetry": "A2", "relative_intensity": null, "raman_active": true, "kinetic_energy": "F 57%, O 28%"}, {"frequency_cm-1": 123, "symmetry": "A1 (∥ c)", "relative_intensity": 0, "raman_active": true, "kinetic_energy": "O 46%, F 41%"}, {"frequency_cm-1": 130, "symmetry": "B2 (∥ b)", "relative_intensity": 0, "raman_active": true, "kinetic_energy": "O 46%, F 33%, P 19%"}, {"frequency_cm-1": 135, "symmetry": "B1 (∥ a)", "relative_intensity": 0, "raman_active": true, "kinetic_energy": "F 41%, O 41%"}, {"frequency_cm-1": 138, "symmetry": "B2 (∥ b)", "relative_intensity": 1, "raman_active": true, "kinetic_energy": "F 52%, O 29%"}, {"frequency_cm-1": 143, "symmetry": "A2", "relative_intensity": null, "raman_active": true, "kinetic_energy": "F 60%, O 29%"}, {"frequency_cm-1": 147, "symmetry": "A1 (∥ c)", "relative_intensity": 0, "raman_active": true, "kinetic_energy": "F 57%, O 26%"}, {"frequency_cm-1": 150, "symmetry": "B1 (∥ a)", "relative_intensity": 1, "raman_active": true, "kinetic_energy": "F 69%, O 20%"}, {"frequency_cm-1": 152, "symmetry": "A2", "relative_intensity": null, "raman_active": true, "kinetic_energy": "F 64%, O 23%"}, {"frequency_cm-1": 154, "symmetry": "A1 (∥ c)", "relative_intensity": 0, "raman_active": true, "kinetic_energy": "F 45%, O 29%, P 15%"}, {"frequency_cm-1": 166, "symmetry": "B2 (∥ b)", "relative_intensity": 0, "raman_active": true, "kinetic_energy": "O 55%, F 25%, P 19%"}, {"frequency_cm-1": 169, "symmetry": "B1 (∥ a)", "relative_intensity": 1, "raman_active": true, "kinetic_energy": "O 41%, F 32%"}, {"frequency_cm-1": 171, "symmetry": "A1 (∥ c)", "relative_intensity": 0, "raman_active": true, "kinetic_energy": "O 36%, F 28%, Fe 26%"}, {"frequency_cm-1": 178, "symmetry": "B2 (∥ b)", "relative_intensity": 0, "raman_active": true, "kinetic_energy": "F 55%, O 23%"}, {"frequency_cm-1": 184, "symmetry": "B2 (∥ b)", "relative_intensity": 0, "raman_active": true, "kinetic_energy": "F 69%, O 24%"}, {"frequency_cm-1": 184, "symmetry": "B1 (∥ a)", "relative_intensity": 0, "raman_active": true, "kinetic_energy": "O 38%, F 35%, Fe 17%"}, {"frequency_cm-1": 190, "symmetry": "A1 (∥ c)", "relative_intensity": 0, "raman_active": true, "kinetic_energy": "F 73%, O 20%"}, {"frequency_cm-1": 193, "symmetry": "A2", "relative_intensity": null, "raman_active": true, "kinetic_energy": "F 46%, O 26%, P 15%"}, {"frequency_cm-1": 198, "symmetry": "B2 (∥ b)", "relative_intensity": 7, "raman_active": true, "kinetic_energy": "O 44%, Fe 31%, F 20%"}, {"frequency_cm-1": 199, "symmetry": "B1 (∥ a)", "relative_intensity": 0, "raman_active": true, "kinetic_energy": "F 59%, O 32%"}, {"frequency_cm-1": 199, "symmetry": "A2", "relative_intensity": null, "raman_active": true, "kinetic_energy": "F 62%, O 19%"}, {"frequency_cm-1": 201, "symmetry": "B1 (∥ a)", "relative_intensity": 0, "raman_active": true, "kinetic_energy": "F 43%, O 40%"}, {"frequency_cm-1": 202, "symmetry": "A1 (∥ c)", "relative_intensity": 0, "raman_active": true, "kinetic_energy": "F 42%, O 32%, Fe 17%"}, {"frequency_cm-1": 221, "symmetry": "A2", "relative_intensity": null, "raman_active": true, "kinetic_energy": "F 61%, O 21%"}, {"frequency_cm-1": 221, "symmetry": "B1 (∥ a)", "relative_intensity": 0, "raman_active": true, "kinetic_energy": "O 41%, Fe 35%, F 23%"}, {"frequency_cm-1": 222, "symmetry": "B2 (∥ b)", "relative_intensity": 0, "raman_active": true, "kinetic_energy": "O 48%, F 44%"}, {"frequency_cm-1": 229, "symmetry": "A1 (∥ c)", "relative_intensity": 0, "raman_active": true, "kinetic_energy": "F 65%, Fe 17%"}, {"frequency_cm-1": 233, "symmetry": "B2 (∥ b)", "relative_intensity": 0, "raman_active": true, "kinetic_energy": "F 49%, O 24%, Fe 22%"}, {"frequency_cm-1": 238, "symmetry": "B2 (∥ b)", "relative_intensity": 6, "raman_active": true, "kinetic_energy": "F 41%, O 33%, Fe 25%"}, {"frequency_cm-1": 238, "symmetry": "A2", "relative_intensity": null, "raman_active": true, "kinetic_energy": "Fe 35%, F 29%, O 25%"}, {"frequency_cm-1": 241, "symmetry": "B1 (∥ a)", "relative_intensity": 2, "raman_active": true, "kinetic_energy": "F 60%, Fe 35%"}, {"frequency_cm-1": 261, "symmetry": "B1 (∥ a)", "relative_intensity": 5, "raman_active": true, "kinetic_energy": "F 49%, Fe 22%, O 20%"}, {"frequency_cm-1": 263, "symmetry": "B2 (∥ b)", "relative_intensity": 23, "raman_active": true, "kinetic_energy": "O 42%, Fe 35%, F 18%"}, {"frequency_cm-1": 267, "symmetry": "A1 (∥ c)", "relative_intensity": 3, "raman_active": true, "kinetic_energy": "F 36%, Fe 34%, O 26%"}, {"frequency_cm-1": 270, "symmetry": "A2", "relative_intensity": null, "raman_active": true, "kinetic_energy": "F 42%, O 27%, Fe 24%"}, {"frequency_cm-1": 275, "symmetry": "A1 (∥ c)", "relative_intensity": 0, "raman_active": true, "kinetic_energy": "Fe 45%, O 42%"}, {"frequency_cm-1": 277, "symmetry": "B1 (∥ a)", "relative_intensity": 38, "raman_active": true, "kinetic_energy": "Fe 46%, O 45%"}, {"frequency_cm-1": 293, "symmetry": "B2 (∥ b)", "relative_intensity": 3, "raman_active": true, "kinetic_energy": "Fe 52%, F 25%, O 20%"}, {"frequency_cm-1": 296, "symmetry": "A2", "relative_intensity": null, "raman_active": true, "kinetic_energy": "Fe 55%, O 24%, F 16%"}, {"frequency_cm-1": 318, "symmetry": "A1 (∥ c)", "relative_intensity": 2, "raman_active": true, "kinetic_energy": "Fe 51%, F 40%"}, {"frequency_cm-1": 319, "symmetry": "A2", "relative_intensity": null, "raman_active": true, "kinetic_energy": "Fe 60%, F 34%"}, {"frequency_cm-1": 353, "symmetry": "A1 (∥ c)", "relative_intensity": 0, "raman_active": true, "kinetic_energy": "O 53%, F 43%", "motion": "bends PO₂F₂ groups"}, {"frequency_cm-1": 363, "symmetry": "A2", "relative_intensity": null, "raman_active": true, "kinetic_energy": "O 54%, F 42%", "motion": "bends PO₂F₂ groups"}, {"frequency_cm-1": 370, "symmetry": "B1 (∥ a)", "relative_intensity": 0, "raman_active": true, "kinetic_energy": "O 73%, F 24%", "motion": "bends PO₃F groups"}, {"frequency_cm-1": 371, "symmetry": "B2 (∥ b)", "relative_intensity": 0, "raman_active": true, "kinetic_energy": "O 68%, F 27%", "motion": "bends PO₃F groups"}, {"frequency_cm-1": 380, "symmetry": "A2", "relative_intensity": null, "raman_active": true, "kinetic_energy": "O 52%, F 42%"}, {"frequency_cm-1": 382, "symmetry": "A1 (∥ c)", "relative_intensity": 0, "raman_active": true, "kinetic_energy": "F 50%, O 45%", "motion": "bends PO₂F₂ groups"}, {"frequency_cm-1": 384, "symmetry": "A1 (∥ c)", "relative_intensity": 0, "raman_active": true, "kinetic_energy": "O 60%, F 33%"}, {"frequency_cm-1": 384, "symmetry": "A2", "relative_intensity": null, "raman_active": true, "kinetic_energy": "O 54%, F 40%"}, {"frequency_cm-1": 399, "symmetry": "B2 (∥ b)", "relative_intensity": 0, "raman_active": true, "kinetic_energy": "O 69%, F 25%", "motion": "bends PO₃F groups"}, {"frequency_cm-1": 408, "symmetry": "B1 (∥ a)", "relative_intensity": 9, "raman_active": true, "kinetic_energy": "O 77%, F 18%", "motion": "bends PO₃F groups"}, {"frequency_cm-1": 415, "symmetry": "A1 (∥ c)", "relative_intensity": 0, "raman_active": true, "kinetic_energy": "O 79%", "motion": "bends PO₃F groups"}, {"frequency_cm-1": 417, "symmetry": "B1 (∥ a)", "relative_intensity": 1, "raman_active": true, "kinetic_energy": "F 85%", "motion": "stretches Fe–F"}, {"frequency_cm-1": 423, "symmetry": "B2 (∥ b)", "relative_intensity": 15, "raman_active": true, "kinetic_energy": "F 74%", "motion": "stretches Fe–F"}, {"frequency_cm-1": 425, "symmetry": "A2", "relative_intensity": null, "raman_active": true, "kinetic_energy": "O 80%", "motion": "bends PO₃F groups"}, {"frequency_cm-1": 484, "symmetry": "B1 (∥ a)", "relative_intensity": 4, "raman_active": true, "kinetic_energy": "O 49%, F 30%, P 21%", "motion": "bends PO₂F₂ groups"}, {"frequency_cm-1": 486, "symmetry": "B2 (∥ b)", "relative_intensity": 0, "raman_active": true, "kinetic_energy": "O 44%, F 31%, P 23%", "motion": "bends PO₂F₂ groups"}, {"frequency_cm-1": 499, "symmetry": "A1 (∥ c)", "relative_intensity": 15, "raman_active": true, "kinetic_energy": "O 57%, F 23%, P 18%", "motion": "bends PO₂F₂ groups"}, {"frequency_cm-1": 500, "symmetry": "A2", "relative_intensity": null, "raman_active": true, "kinetic_energy": "O 56%, F 25%, P 16%", "motion": "bends PO₂F₂ groups"}, {"frequency_cm-1": 502, "symmetry": "B1 (∥ a)", "relative_intensity": 0, "raman_active": true, "kinetic_energy": "O 50%, F 27%, P 21%", "motion": "bends PO₃F groups"}, {"frequency_cm-1": 505, "symmetry": "B2 (∥ b)", "relative_intensity": 2, "raman_active": true, "kinetic_energy": "O 54%, F 26%, P 20%", "motion": "bends PO₃F groups"}, {"frequency_cm-1": 508, "symmetry": "A1 (∥ c)", "relative_intensity": 0, "raman_active": true, "kinetic_energy": "O 51%, F 30%, P 16%", "motion": "bends PO₃F groups"}, {"frequency_cm-1": 513, "symmetry": "A2", "relative_intensity": null, "raman_active": true, "kinetic_energy": "O 56%, F 24%, P 17%", "motion": "bends PO₃F groups"}, {"frequency_cm-1": 514, "symmetry": "B1 (∥ a)", "relative_intensity": 0, "raman_active": true, "kinetic_energy": "F 61%, O 19%", "motion": "stretches Fe–F"}, {"frequency_cm-1": 516, "symmetry": "B2 (∥ b)", "relative_intensity": 0, "raman_active": true, "kinetic_energy": "F 56%, O 25%", "motion": "stretches Fe–F"}, {"frequency_cm-1": 527, "symmetry": "A2", "relative_intensity": null, "raman_active": true, "kinetic_energy": "F 67%, Fe 21%", "motion": "stretches Fe–F"}, {"frequency_cm-1": 532, "symmetry": "A1 (∥ c)", "relative_intensity": 13, "raman_active": true, "kinetic_energy": "F 63%, Fe 18%", "motion": "stretches Fe–F"}, {"frequency_cm-1": 533, "symmetry": "B2 (∥ b)", "relative_intensity": 2, "raman_active": true, "kinetic_energy": "O 46%, P 27%, F 24%", "motion": "bends PO₃F groups"}, {"frequency_cm-1": 542, "symmetry": "B1 (∥ a)", "relative_intensity": 0, "raman_active": true, "kinetic_energy": "O 52%, P 25%, F 19%", "motion": "bends PO₃F groups"}, {"frequency_cm-1": 544, "symmetry": "A2", "relative_intensity": null, "raman_active": true, "kinetic_energy": "O 61%, P 26%", "motion": "bends PO₃F groups"}, {"frequency_cm-1": 549, "symmetry": "A1 (∥ c)", "relative_intensity": 0, "raman_active": true, "kinetic_energy": "O 57%, P 27%", "motion": "bends PO₃F groups"}, {"frequency_cm-1": 568, "symmetry": "B2 (∥ b)", "relative_intensity": 0, "raman_active": true, "kinetic_energy": "O 44%, F 28%, P 19%", "motion": "bends PO₂F₂ groups"}, {"frequency_cm-1": 570, "symmetry": "B1 (∥ a)", "relative_intensity": 0, "raman_active": true, "kinetic_energy": "O 42%, F 29%, P 19%", "motion": "bends PO₂F₂ groups"}, {"frequency_cm-1": 572, "symmetry": "A1 (∥ c)", "relative_intensity": 9, "raman_active": true, "kinetic_energy": "O 57%, P 26%", "motion": "bends PO₃F groups"}, {"frequency_cm-1": 580, "symmetry": "B2 (∥ b)", "relative_intensity": 0, "raman_active": true, "kinetic_energy": "O 54%, P 27%", "motion": "bends PO₃F groups"}, {"frequency_cm-1": 581, "symmetry": "A2", "relative_intensity": null, "raman_active": true, "kinetic_energy": "O 58%, P 27%", "motion": "bends PO₃F groups"}, {"frequency_cm-1": 582, "symmetry": "B1 (∥ a)", "relative_intensity": 0, "raman_active": true, "kinetic_energy": "O 58%, P 28%", "motion": "bends PO₃F groups"}, {"frequency_cm-1": 806, "symmetry": "B1 (∥ a)", "relative_intensity": 0, "raman_active": true, "kinetic_energy": "F 53%, P 42%", "motion": "stretches P–F"}, {"frequency_cm-1": 806, "symmetry": "B2 (∥ b)", "relative_intensity": 4, "raman_active": true, "kinetic_energy": "F 52%, P 42%", "motion": "stretches P–F"}, {"frequency_cm-1": 808, "symmetry": "A2", "relative_intensity": null, "raman_active": true, "kinetic_energy": "F 52%, P 42%", "motion": "stretches P–F"}, {"frequency_cm-1": 809, "symmetry": "A1 (∥ c)", "relative_intensity": 22, "raman_active": true, "kinetic_energy": "F 53%, P 41%", "motion": "stretches P–F"}, {"frequency_cm-1": 866, "symmetry": "A2", "relative_intensity": null, "raman_active": true, "kinetic_energy": "F 64%, P 21%", "motion": "stretches P–F symmetrically"}, {"frequency_cm-1": 866, "symmetry": "A1 (∥ c)", "relative_intensity": 5, "raman_active": true, "kinetic_energy": "F 64%, P 20%, O 15%", "motion": "stretches P–F symmetrically"}, {"frequency_cm-1": 899, "symmetry": "B1 (∥ a)", "relative_intensity": 18, "raman_active": true, "kinetic_energy": "F 53%, P 46%", "motion": "stretches P–F antisymmetrically"}, {"frequency_cm-1": 908, "symmetry": "B2 (∥ b)", "relative_intensity": 0, "raman_active": true, "kinetic_energy": "F 52%, P 46%", "motion": "stretches P–F antisymmetrically"}, {"frequency_cm-1": 1056, "symmetry": "B1 (∥ a)", "relative_intensity": 6, "raman_active": true, "kinetic_energy": "O 90%", "motion": "stretches P–O symmetrically"}, {"frequency_cm-1": 1062, "symmetry": "A2", "relative_intensity": null, "raman_active": true, "kinetic_energy": "O 91%", "motion": "stretches P–O symmetrically"}, {"frequency_cm-1": 1064, "symmetry": "B2 (∥ b)", "relative_intensity": 2, "raman_active": true, "kinetic_energy": "O 89%", "motion": "stretches P–O symmetrically"}, {"frequency_cm-1": 1069, "symmetry": "A1 (∥ c)", "relative_intensity": 5, "raman_active": true, "kinetic_energy": "O 89%", "motion": "stretches P–O symmetrically"}, {"frequency_cm-1": 1112, "symmetry": "A1 (∥ c)", "relative_intensity": 7, "raman_active": true, "kinetic_energy": "O 59%, P 41%", "motion": "stretches P–O antisymmetrically"}, {"frequency_cm-1": 1118, "symmetry": "A2", "relative_intensity": null, "raman_active": true, "kinetic_energy": "O 58%, P 42%", "motion": "stretches P–O antisymmetrically"}, {"frequency_cm-1": 1120, "symmetry": "B2 (∥ b)", "relative_intensity": 72, "raman_active": true, "kinetic_energy": "O 60%, P 40%", "motion": "stretches P–O antisymmetrically"}, {"frequency_cm-1": 1136, "symmetry": "B1 (∥ a)", "relative_intensity": 100, "raman_active": true, "kinetic_energy": "O 58%, P 42%", "motion": "stretches P–O antisymmetrically"}, {"frequency_cm-1": 1137, "symmetry": "A1 (∥ c)", "relative_intensity": 0, "raman_active": true, "kinetic_energy": "O 59%, P 41%", "motion": "stretches P–O antisymmetrically"}, {"frequency_cm-1": 1149, "symmetry": "A2", "relative_intensity": null, "raman_active": true, "kinetic_energy": "O 71%, P 28%", "motion": "stretches P–O symmetrically"}, {"frequency_cm-1": 1157, "symmetry": "A1 (∥ c)", "relative_intensity": 30, "raman_active": true, "kinetic_energy": "O 72%, P 27%", "motion": "stretches P–O symmetrically"}, {"frequency_cm-1": 1172, "symmetry": "B2 (∥ b)", "relative_intensity": 57, "raman_active": true, "kinetic_energy": "O 59%, P 40%", "motion": "stretches P–O antisymmetrically"}, {"frequency_cm-1": 1175, "symmetry": "B1 (∥ a)", "relative_intensity": 24, "raman_active": true, "kinetic_energy": "O 59%, P 40%", "motion": "stretches P–O antisymmetrically"}, {"frequency_cm-1": 1237, "symmetry": "A2", "relative_intensity": null, "raman_active": true, "kinetic_energy": "O 60%, P 40%", "motion": "stretches P–O antisymmetrically"}, {"frequency_cm-1": 1300, "symmetry": "B2 (∥ b)", "relative_intensity": 14, "raman_active": true, "kinetic_energy": "O 56%, P 44%", "motion": "stretches P–O antisymmetrically"}, {"frequency_cm-1": 1301, "symmetry": "B1 (∥ a)", "relative_intensity": 0, "raman_active": true, "kinetic_energy": "O 56%, P 44%", "motion": "stretches P–O antisymmetrically"}]}, "structure": {"cell": {"a": 11.786, "b": 8.37, "c": 14.15}, "sites": [["Cs", "8b", 0.161, 0.1309, 0], ["Fe", "8b", 0.0653, 0.2856, 0.3115], ["P", "4a", 0, 0, 0.626], ["P", "8b", 0.1704, 0.421, 0.7686], ["O", "8b", 0.0191, 0.3468, 0.1755], ["O", "8b", 0.0892, 0.3146, 0.822], ["O", "8b", 0.1316, 0.0918, 0.2559], ["O", "8b", 0.2098, 0.4103, 0.3049], ["F", "4a", 0, 0, 0.8483], ["F", "8b", 0.0907, 0.2601, 0.441], ["F", "8b", 0.0994, 0.0178, 0.5551], ["F", "8b", 0.1758, 0.356, 0.6637]], "relaxed_in": "r²SCAN+U (U = 2.5 eV on Fe)", "starting_structure": "a calculated one from the Materials Project"}, "ground_state": {"method": "r²SCAN+U", "program": "dft", "energy_above_hull_meV_per_atom": 10, "magnetic_order": "antiferromagnetic"}, "notes_on_the_results": {"notes": ["The Born charges, as means over directions and each element's atoms, are 1.35 for Cs, 3.64 for Fe, 3.66 for P, −1.70 for O and −1.05 for F. A line's dipole needn't follow from the mean Born charges, since their principal values run from 2.65 to 4.47 for P, from −3.34 to −0.84 for O and from −2.23 to −0.48 for F.", "The lowest vibration at Γ, at 25i cm⁻¹, is too near zero to tell whether the crystal would distort."]}, "run_times": {"this_property": ["r²SCAN+U finite-difference Γ-point phonons with their ground state (44 atoms, 18 k-points, spin-polarised): 56 min on 16 vCPUs (Intel Xeon).", "r²SCAN+U single point with Berry-phase polarisation, 69 runs (44 atoms, 18 k-points, spin-polarised): 23 to 80 s each on 16 vCPUs (Intel Xeon), summing to 51 min.", "HSE06 single point (44 atoms, 4 k-points, spin-polarised): 79 s on 16 vCPUs (Intel Xeon).", "HSE06 DFPT permittivity and Born charges with their ground state (44 atoms, 4 k-points, further k-points of its own for the field's response, spin-polarised): 14 min on 32 vCPUs (Intel Xeon).", "Together these used 36 vCPU-hours."]}}